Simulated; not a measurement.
{"formula": "Ag3Mn2Br8", "space_group": "C2/m", "property": "plasma frequency and Fermi velocity", "method": {"name": "r²SCAN+U+rVV10 (U = 1.7 eV on Mn)", "program": "The DFT code and BoltzTraP2 26.3.1", "known_error": "In our tests on 28 metals, its plasma frequencies missed the measured ones by 13% in the median and were mostly too high, most of all in the magnets Fe and FeSn, at 1.7 and 2.6 times the measured."}, "notes": ["BoltzTraP2 interpolated the bands from 433 irreducible k-points. The sums over the Fermi surface are at 300 K, without spin–orbit coupling. The plasma frequency is Drude's, unscreened. All electrons are taken to have one mean free path λ, which isn't calculated. Correlations that make electrons heavier are left out.", "These figures depend on the U, and this method can leave a real Mott insulator metallic.", "These are the figures of the magnetic order that is given, and can change much with that order.", "The remaining notes are on the crystal's structure and ground state.", "r²SCAN+U+rVV10 can choose the wrong magnetic order, or give one to a crystal that really has none."], "caution": "The crystal's structure or ground state is in some doubt; see the notes after the results.", "structure": {"cell": {"a": 13.286, "b": 7.847, "c": 7.045, "beta": 92.9}, "sites": [["Ag", "2a", 0, 0, 0], ["Ag", "4h", 0, 0.2388, 0.5], ["Mn", "4i", 0.2071, 0, 0.32], ["Br", "4i", 0.139, 0, 0.6522], ["Br", "4i", 0.3927, 0, 0.3189], ["Br", "8j", 0.1208, 0.2463, 0.1531]], "relaxed_in": "r²SCAN+U+rVV10 (U = 1.7 eV on Mn)", "starting_structure": "a calculated one from the Alexandria database"}, "values": {"plasma_frequency_eV": 0.88, "rms_fermi_velocity_1e5_m_per_s": 1.26, "resistivity_times_mean_free_path_1e-16_ohm_m2": 88.2, "lowest_plasma_frequency_eV": 0.24, "highest_plasma_frequency_eV": 1.08, "resistivity_times_mean_free_path_along_best_axis_1e-16_ohm_m2": 59.8, "resistivity_times_mean_free_path_along_worst_axis_1e-16_ohm_m2": 826, "spin_polarisation_of_current_percent": 100}, "ground_state": {"method": "r²SCAN+U+rVV10", "program": "dft", "energy_above_hull_meV_per_atom": 79, "magnetic_order": "ferromagnetic"}, "notes_on_the_results": {"notes": ["The plasma frequency is 1.08 eV along b, 1.05 along [101] and 0.24 at 26° from c, with a root mean square of 0.88.", "The resistivity times λ is 59.8 × 10⁻¹⁶ Ω m² along b, 62.3 along [101] and 826 at 26° from c, with a harmonic mean of 88.2.", "The mean plasma frequency is 0.88 eV for the majority spin and 0.02 eV for the minority spin, which add in squares. In these sums the two spins have 0.53 and 0.00 states per eV and atom. With one relaxation time, the current's spin polarisation is 100%, in favour of the majority spin.", "The remaining notes are on the crystal's structure and ground state.", "The crystal comes out as a metal with its U, which suits insulators: a U favours moments, and an order of charges or orbitals that would open a gap can be missed."]}, "run_times": {"this_property": ["r²SCAN+U+rVV10 single point with band energies, 6 runs (13 atoms, 256 k-points, spin-polarised): from 58 s (bands at 216 k-points) to 2.0 min (bands at 320 k-points) on 16 vCPUs (Intel Xeon), summing to 8.1 min.", "BoltzTraP2, band interpolation and Boltzmann transport, 3 runs (13 atoms, 9 bands): from 3 s (433 irreducible k-points) to 4 s (171 irreducible k-points) on 4 vCPUs (AMD EPYC), summing to 11 s.", "Together these used 2.2 vCPU-hours."]}}